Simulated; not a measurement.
{"formula": "KAg2MnBr6", "space_group": "P1", "property": "magnetic ground state among collinear orders", "method": {"name": "r²SCAN+U+rVV10 (U = 1.7 eV on Mn)", "program": "dft", "known_error": "On oxides and halides with a U in our tests, it told rightly whether a magnet has a net moment or is an antiferromagnet in 158 of 184, missed measured ordered moments by 0.3 μB on average, and gave an order to 10 of 11 that really have none. Its competing phases and elements may have used any of our builds. Put on one zero, their energies agreed within 0.13 meV per atom in nine of ten, but about one magnetic run in fifty ended in another state."}, "notes": ["The moments are spins alone, and a site's is that within a sphere whose radius is about 0.4 of its atom's shortest bond.", "A label such as Ag1 counts that element's sites, in the structure's order.", "In our tests on five chlorides and bromides, the gap in r²SCAN with a U was up to 1.5 eV too narrow."], "caution": "Some of these results are doubtful; see the notes after them.", "values": {"magnetic_order": "antiferromagnetic", "kind_of_order_is_decided_in_this_method": true, "net_moment_μB_per_formula_unit": 0.0, "site_moments_μB": {"Ag1": [0.13, -0.13], "Ag2": [0.18, -0.18], "Mn": [4.53, -4.53], "Br1": [0.08, -0.08], "Br2": [0.04, -0.04], "Br3": [0.09, -0.09], "Br4": [0.07, -0.07], "Br6": [0.09, -0.09]}, "list_of_orders": [{"order": "the ground state's order (spins opposed in half of the Mn–Mn pairs at 6.76 Å and all at 7.88 Å)", "energy_meV_per_magnetic_atom": -2.4}, {"order": "spins opposed in half of the Mn–Mn pairs at 6.76 Å and none at 7.88 Å", "energy_meV_per_magnetic_atom": -1.1}, {"order": "parallel spins", "energy_meV_per_magnetic_atom": 0}, {"order": "spins opposed in none of the Mn–Mn pairs at 6.76 Å and all at 7.88 Å", "energy_meV_per_magnetic_atom": 0.8}, {"order": "spins opposed in all of the Mn–Mn pairs at 6.76 Å and none at 7.88 Å", "energy_meV_per_magnetic_atom": 7.0}]}, "structure": {"cell": {"a": 6.742, "b": 6.757, "c": 7.882, "alpha": 83.61, "beta": 74.49, "gamma": 63.5}, "sites": [["K", "1a", 0, 0, 0], ["Ag", "1a", 0.142, 0.0445, 0.4964], ["Ag", "1a", 0.8046, 0.6947, 0.5025], ["Mn", "1a", 0.4777, 0.3615, 0.5002], ["Br", "1a", 0.1063, 0.3496, 0.7145], ["Br", "1a", 0.2039, 0.6931, 0.3112], ["Br", "1a", 0.4374, 0.6631, 0.7128], ["Br", "1a", 0.5197, 0.0647, 0.2843], ["Br", "1a", 0.7426, 0.0351, 0.6939], ["Br", "1a", 0.8409, 0.3926, 0.2865]], "relaxed_in": "r²SCAN+U+rVV10 (U = 1.7 eV on Mn)", "starting_structure": "a calculated one from the Alexandria database"}, "ground_state": {"method": "r²SCAN+U+rVV10", "program": "dft", "energy_above_hull_meV_per_atom": 51}, "notes_on_the_results": {"notes": ["By their coarse meshes of k-points, the list's energies can be several meV off.", "The crystal's relaxation moved far from the starting structure.", "Spins are parallel out to 6.74 Å, and opposed in all of the Mn–Mn pairs at 6.76 Å and in all at 7.10 Å. The spins form alternating (0 1 −1) layers, 4.8 Å apart. With its spins parallel, the net moment is 4.00 μB per formula unit, which counts the spin outside the spheres too.", "This is the lowest state found from 19 collinear starts. The list's distances and energies, per Mn, are from rougher runs with fewer k-points, on the structure relaxed from parallel spins. With the two compared states relaxed and with the full k-points, this state lies 5.7 meV per Mn below parallel spins. The list leaves out further states, from +5.8 up.", "The electrons with a U may settle in several states, and this is the lowest that a search found in this cell."]}}